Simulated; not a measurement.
{"formula": "BPS4", "space_group": "P222", "property": "orbital make-up of the electronic states", "method": {"name": "r²SCAN+rVV10, with Löwdin's projections of the states", "program": "our DFT code", "known_error": "In our tests on 61 crystals, our DFT code and VASP agreed within 0.05 eV on a centre and 1 point on a share nine times in ten, but another choice of orbitals often changes a share by 10 to 60% of itself, and typically moves a centre by 0.1 eV, or by 0.3 for an early metal's d and 0.7 for a metal's p."}, "notes": ["Our DFT code projects the states on free atoms' orbitals, made orthogonal by Löwdin's method, and our own script averages over energy, so counts and shares are approximate.", "A shell's centre is the mean energy of the middle 80% of its filled states, over all its element's atoms, and its marks are the means around their 10% and 90% points. Its count includes its share of the bonds, so a formally empty shell has one too.", "Energies are from the valence-band top, and states are counted down to −17 eV. A shell may have gaps between its marks, so its centre is a mean and needn't be a level. Weight in a distant band can pull a mark far out, and the centre too.", "The shares of the highest filled and the lowest empty state are means over any states that are degenerate with them. Those within 0.3 eV can differ, since a flatter band nearby can outweigh that state.", "The rest of the states lies in shells that aren't named, such as most elements' outer s, or in no orbital, as between the atoms.", "The remaining notes are on the crystal's structure and ground state.", "The gap in r²SCAN+rVV10 is typically 20 to 30% too narrow, by our tests."], "caution": "The crystal's structure or ground state is in some doubt; see the notes after the results.", "structure": {"cell": {"a": 5.27, "b": 5.265, "c": 9.187}, "sites": [["B", "1a", 0, 0, 0], ["B", "1g", 0, 0.5, 0.5], ["P", "1b", 0.5, 0, 0], ["P", "1d", 0, 0, 0.5], ["S", "4u", 0.2042, 0.2667, 0.3871], ["S", "4u", 0.2351, 0.2033, 0.8863]], "relaxed_in": "r²SCAN+rVV10", "starting_structure": "a calculated one from the Open Quantum Materials Database"}, "values": {"filled_shells": {"B 2p": {"electrons_per_atom": 2.3, "centre_eV": null, "lower_mark_eV": null, "upper_mark_eV": -2.5}, "P 3p": {"electrons_per_atom": 2.8, "centre_eV": null, "lower_mark_eV": null, "upper_mark_eV": -3.3}, "S 3p": {"electrons_per_atom": 4.3, "centre_eV": -3.03, "lower_mark_eV": -6.8, "upper_mark_eV": -0.7}}, "shares_within_0.3_eV_of_the_valence_band_top_percent": {"S 3p": 98, "the rest": 2}, "shares_within_0.3_eV_of_the_conduction_band_bottom_percent": {"S 3p": 54, "B 2p": 7, "P 3p": 3, "the rest": 36}, "shares_of_the_highest_filled_state_percent": {"S 3p": 98, "B 2p": 1, "the rest": 1}, "shares_of_the_lowest_empty_state_percent": {"S 3p": 58, "B 2p": 5, "P 3p": 1, "the rest": 36}}, "ground_state": {"method": "r²SCAN+rVV10", "program": "our DFT code", "energy_above_hull_meV_per_atom": 12, "magnetic_order": "none"}, "notes_on_the_results": {"notes": ["Part of B 2p lies far down, among the s bands, which pull its lower mark down to −14.3 eV, and can pull its centre too, which comes out at −6.78 eV, so neither is given as a value.", "Part of P 3p lies far down, among the s bands, which pull its lower mark down to −14.2 eV, and can pull its centre too, which comes out at −7.69 eV, so neither is given as a value.", "The remaining notes are on the crystal's structure and ground state.", "The crystal lies 12 meV per atom above another structure of this formula, one from our own calculations in space group P2_1/c, whose strongest bonds, judged by their lengths, form layers."]}, "run_times": {"this_property": ["Our DFT code, r²SCAN+rVV10 single point with density of states (12 atoms, 75 k-points, 726-point k-mesh for the density of states): 25 s on 16 vCPUs (AMD EPYC)."]}}